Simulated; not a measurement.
{"formula": "NdErO2(CN2)", "space_group": "P3m1", "property": "effective masses", "method": {"name": "r²SCAN without spin–orbit coupling or phonons, as the bare bands' conductivity masses, averaged over each edge's carriers at 300 K", "program": "Our DFT code and BoltzTraP2 26.3.1", "known_error": "We have no test with 4f electrons in the core, and in our tests against HSE06 with spin–orbit coupling, r²SCAN's mean masses were 8% off for the electrons of 12 semiconductors and 13% off for the holes of nine, which were mostly too light."}, "notes": ["A carrier's mass is the harmonic mean over directions.", "The distance to the next band is the least at one k-point, among the states within 0.1 eV of the edge.", "Real 4f levels, which are left out, can lie within the gap, and then take the place of a band edge.", "Coordinates of k are in the reciprocal axes of the conventional cell.", "The remaining notes are on the crystal's structure and ground state.", "Nd and Er are calculated as trivalent, with their 4f electrons held in the core, so those moments and levels are left out. Their PAW files are pslibrary's, regenerated with an added f projector that was set by agreement with VASP.", "The gap in r²SCAN is usually too narrow, but the 4f levels that are left out, above all Pr's and Tb's, can really lie inside a wide gap, and make the real one narrower still."], "structure": {"cell": {"a": 3.783, "c": 8.232}, "sites": [["Nd", "1a", 0, 0, 0], ["Er", "1b", "1/3", "2/3", 0.3569], ["C", "1c", "2/3", "1/3", 0.6724], ["O", "1a", 0, 0, 0.2916], ["O", "1b", "1/3", "2/3", 0.0869], ["N", "1c", "2/3", "1/3", 0.5236], ["N", "1c", "2/3", "1/3", 0.8219]], "relaxed_in": "r²SCAN", "starting_structure": "a calculated one from the Open Quantum Materials Database"}, "values": {"electron_mass_mₑ": 0.8, "electron_masses_by_direction_mₑ": {"in the ab plane": 0.67, "along c": 1.3}, "electron_density_of_states_mass_mₑ": 0.8, "effective_density_of_conduction_states_at_300_K_per_cm3": 1.8e+19, "conduction_bottom_at": "Γ", "distance_to_the_next_conduction_band_eV": 1.04, "hole_mass_mₑ": 3.0, "hole_masses_by_direction_mₑ": {"in the ab plane": 3.7, "along c": 2.2}, "hole_density_of_states_mass_mₑ": 8.1, "effective_density_of_valence_states_at_300_K_per_cm3": 5.8e+20, "valence_top_at": "near k = (0.07, 0, 0.1)", "distance_to_the_next_valence_band_eV": 0.0}, "ground_state": {"method": "r²SCAN", "program": "our DFT code", "energy_above_hull_meV_per_atom": 24, "magnetic_order_without_4f_moments": "none"}, "run_times": {"this_property": ["Our DFT code, r²SCAN single point with band energies, 6 runs (7 atoms, 108 k-points): from 7 s (bands at 1 k-point) to 27 s (bands at 320 k-points) on 4 vCPUs (Intel Xeon), summing to 1.9 min.", "BoltzTraP2, band interpolation and Boltzmann transport (7 atoms, 3 bands, 560 irreducible k-points): 9 s on 4 vCPUs (AMD EPYC).", "Together these used 8.1 vCPU-minutes."]}}